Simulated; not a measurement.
{"formula": "Na2O", "space_group": "Fm-3m", "property": "relaxed structure and ground state", "method": {"name": "r²SCAN+rVV10", "program": "dft", "in_general": "The crystal is relaxed with density functional theory in a plane-wave PAW code, using r²SCAN+rVV10, with spin. That is r²SCAN, a meta-GGA functional, with the nonlocal rVV10 term for dispersion forces. DFT starts from a learned potential's guess (PET-MAD or PET-OMat) where that lies near the starting structure, and from the starting structure too where the guess goes far. A few collinear magnetic orders are tried wherever a moment survives, and the relaxation keeps the starting symmetry unless such an order lowers it. All this is at 0 K, for perfectly ordered crystals, without zero-point energy, spin–orbit coupling or a Hubbard U."}, "structure": {"cell": {"a": 5.477}, "sites": [["Na", "8c", 0.25, 0.25, 0.25], ["O", "4a", 0, 0, 0]], "relaxed_in": "r²SCAN+rVV10", "starting_structure": "a measured one from the Crystallography Open Database", "before_relaxation": {"space_group": "Fm-3m", "cell": {"a": 5.55}, "sites": [["Na", "8c", 0.25, 0.25, 0.25], ["O", "4a", 0, 0, 0]]}}, "values": {"volume_Å3_per_atom": 13.69, "density_g_per_cm3": 2.51, "formation_energy_eV_per_atom": -1.383, "cohesive_energy_eV_per_atom": 3.09, "band_gap_eV": 2.61, "least_direct_gap_eV": 2.62, "magnetic_order": "none"}, "measured": ["Measured at an unlisted temperature: a = 5.550 Å (Zintl et al., Zeitschrift für Elektrochemie und angewandte physikalische Chemie 40, 588, 1934; COD 1010876). Cells that old were often given in kX units, and so may be 0.2% too short. The relaxed volume is 3.9% smaller."], "notes_on_the_results": {"notes": ["Relaxed Na₂O: space group Fm-3m, 3 atoms in the primitive cell, 13.69 Å³ per atom, 2.51 g/cm³", "Neighbours: Na has 4 O at 2.37 Å [NaO₄ tetrahedron]. O has 8 Na at 2.37 Å [ONa₈ cube]. The shortest Na–Na distance is 2.74 Å.", "Formation energy: −1.383 eV per atom, from bcc Na (space group Im-3m) and O₂ molecules.", "Cohesive energy: 3.09 eV per atom, from free atoms. The elements' own are Na 1.13, O 2.85.", "Magnetism: no moments survive from a start with parallel spins.", "Band gap (r²SCAN+rVV10): 2.61 eV, indirect, from a point near k = (0.25, 0.25, 0) to Γ. The least direct gap is 2.62 eV, at Γ. Here k is in the reciprocal axes of the conventional cell."]}, "run_times": {"this_calculation": ["r²SCAN+rVV10 single point, 2 runs (3 atoms): 4 s (6×6×6 k-mesh, spin-polarised) and 4 s (1,024 k-points) on 4 vCPUs (AMD EPYC).", "r²SCAN+rVV10 relaxation (3 atoms, 6×6×6 k-mesh, 4 steps): 5 s on 4 vCPUs (AMD EPYC).", "r²SCAN+rVV10 single point with band energies, 2 runs (3 atoms, 6×6×6 k-mesh): 4 s (bands at 69 k-points) and 4 s (bands at 9 k-points) on 4 vCPUs (AMD EPYC).", "Together these used 84 vCPU-seconds."]}}